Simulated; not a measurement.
{"material": "amorphous SiO₂/largely crystalline HfO₂ with an oxide layer of Y", "family": "dipole layers between amorphous silica and largely crystalline hafnia", "design": {"dopant": "Y", "codopant": null, "share": 50}, "added_cations_1e14_per_cm2": {"Y": 7.26}, "method": "Learned potentials made this structure. NEP89 quenched the two films, and PET-MAD relaxed them, and then, with every mass set to 25 u, melted the middle of the stack at 5000 K, held it at 3200 K for 4.5 ps, cooled it to 1400 K in 9 ps and then to 100 K, and relaxed it. r²SCAN at 500 eV (PAW, Γ point, dipole correction) then relaxed it for up to 12 steps, towards 0.12 eV/Å. Atoms tagged 0 stayed where the potentials put them, and those tagged 2 moved as one body. The undoped stacks' and crystalline oxides' values were calculated beforehand in the DFT code, with the same PAW files. A threshold shift is the vacuum step of a blank, which is the same stack with a layer of HfO₂, less this stack's.", "check_against_measurements": "This method missed its check: for six elements, differences between mean shifts were 0.32 V off, where 0.25 was allowed and predicting no change gives 0.44. That supports a large change's direction, and not its size. The other quantities are unchecked. Measured with Y alone, in other stacks: −0.14 V for 0.1 nm of its oxide, and −0.22 V for 0.7 nm (Zheng et al., IEEE Transactions on Electron Devices, 2022).", "limits": "There is no silicon channel, gate metal or fixed charge, and the layer was put at the interface by hand. The potentials have no explicit long-range electrostatics. PET-MAD's energies favour large dipoles more than r²SCAN's do, so it probably exaggerates differences between layers. The slab's free faces can set its gap. The melt's height is fixed by an assumed volume for each oxide, which the added thickness mostly repeats.", "note": "This is one small glass. Its step scatters from glass to glass by 0.6 to 1.2 V, depending on the layer, so only the mean of many is a prediction. A state's shares are as the DFT code divides it among the atoms, and another division would give other shares.", "zero_of_the_shifts": "The blank only adds HfO₂ to HfO₂, which should shift nothing, yet its vacuum step lies 0.26 ± 0.05 V from that of the stack with no layer, for an unknown cause. So the zero of these shifts is unsure by about that much, and those from the blank were mostly more negative than the measured ones.", "threshold_shift_of_all_cells_V": {"mean": -0.468, "standard_error": 0.07, "cells": 128, "mean_from_the_stack_with_no_layer": -0.203}, "r2SCAN": {"vacuum_step_hafnia_less_silica_eV": -0.981, "slab_gap_eV": 4.059, "highest_filled_state_shares": {"Si": 0.01, "O": 0.93, "Hf": 0.01, "Y": 0.04}, "lowest_empty_state_shares": {"Si": 0.0, "O": 0.39, "Hf": 0.6, "Y": 0.0}, "threshold_shift_V": -0.423, "largest_force_left_eV_per_angstrom": 0.116, "dopants": {"Y": {"effective_coordination_number": 5.16, "oxygen_bond_angstrom": 2.26, "share_of_its_oxygens_on_Si": 0.61, "share_of_its_oxygens_on_Hf": 0.52}}, "Si_O_Si_bridges": 39, "oxygens_on_one_Si": 18, "O_O_bonds": 0}, "structure_from_the_learned_potentials": {"cell_angstrom": [10.5, 10.5, 28.0], "elements": "Si O Si O O Si Si O Si O O O O Si O Si O O O O Si O Si O O Si Si Si O O O O Si O O Si O O O Si O O O Si O Si O O O O O O O Si Si O O O O O O O Si Si Si O Si O O Si O O O Hf O O O Hf Hf O Hf O O O O O O O O O O Hf O O O Hf O O O Hf O O O O O Hf O O O Hf O Hf O Hf Hf O Hf O O O O O Hf Hf O Hf Hf O O O Hf O Hf Hf O O Hf O O O Hf O Hf Hf O O O O O Y Y Y Y Y O O O O O Y Y Y O O", "tags": "00001100011011111111101000011110101011010100110101001100111000000000110012211121221212212221111111212211222122122122121112221111221221122122211111111111111111111111", "positions_angstrom": [[4.75, 7.036, 8.362], [2.42, 5.132, 5.616], [0.911, 1.338, 5.881], [9.968, 1.146, 5.112], [8.181, 9.128, 10.093], [7.321, 5.619, 9.11], [4.015, 5.354, 5.994], [6.361, 6.863, 8.572], [9.177, 10.267, 5.545], [9.979, 7.492, 9.068], [4.409, 7.954, 9.764], [8.077, 5.046, 7.715], [9.996, 5.118, 13.574], [4.538, 9.631, 10.224], [6.537, 4.584, 10.173], [8.792, 7.786, 16.352], [0.692, 4.664, 10.076], [7.374, 9.049, 13.283], [4.649, 0.353, 9.146], [1.485, 8.955, 9.603], [1.938, 4.872, 9.072], [4.184, 5.686, 7.603], [1.851, 8.951, 11.206], [8.884, 2.545, 7.827], [4.571, 6.675, 5.206], [6.017, 2.934, 5.969], [1.333, 4.062, 6.21], [8.19, 0.246, 10.227], [9.836, 7.703, 11.719], [5.931, 5.992, 12.453], [2.18, 7.409, 11.673], [9.097, 10.41, 7.185], [8.887, 3.898, 13.8], [2.568, 8.235, 5.225], [5.785, 9.742, 11.24], [8.727, 3.839, 6.854], [1.08, 9.636, 12.43], [7.079, 1.111, 9.424], [7.56, 3.459, 5.764], [3.816, 3.864, 13.352], [10.188, 4.301, 6.216], [7.955, 0.568, 11.826], [1.618, 2.688, 5.375], [0.97, 7.788, 8.578], [1.89, 6.48, 8.608], [9.028, 7.754, 10.339], [4.386, 8.223, 7.302], [8.169, 4.234, 15.228], [6.209, 0.022, 7.221], [9.616, 0.773, 9.644], [0.701, 8.116, 7.043], [10.209, 9.089, 5.025], [7.73, 3.95, 12.599], [6.658, 10.265, 12.494], [6.171, 10.5, 5.591], [0.667, 1.459, 7.481], [8.194, 6.363, 10.252], [4.997, 3.674, 12.157], [3.316, 4.858, 9.914], [5.818, 1.536, 5.13], [7.659, 10.104, 5.015], [1.819, 3.884, 7.731], [4.148, 8.184, 5.679], [5.887, 1.155, 8.331], [1.2, 8.951, 5.739], [4.926, 4.071, 5.576], [9.696, 1.158, 8.071], [5.078, 9.391, 5.09], [9.764, 2.554, 13.839], [6.403, 4.55, 11.869], [1.77, 10.483, 5.751], [5.759, 2.565, 7.54], [4.085, 6.284, 17.322], [4.329, 2.406, 22.561], [0.329, 9.41, 20.972], [4.209, 4.216, 18.977], [6.786, 4.1, 19.265], [5.563, 9.577, 18.862], [6.995, 7.656, 21.458], [1.375, 9.451, 17.41], [4.332, 5.905, 22.56], [3.186, 0.657, 22.982], [1.466, 0.678, 19.362], [5.628, 7.655, 22.93], [8.942, 9.089, 17.351], [0.331, 5.908, 20.972], [5.579, 9.409, 20.974], [1.466, 2.2, 17.308], [0.376, 4.156, 22.927], [8.105, 2.406, 21.169], [8.107, 5.907, 21.167], [2.584, 4.077, 17.584], [6.649, 2.393, 17.111], [9.46, 0.58, 18.881], [2.087, 7.581, 15.481], [5.529, 5.778, 18.786], [9.254, 2.31, 17.084], [3.858, 9.081, 17.971], [8.435, 4.157, 22.98], [10.424, 6.007, 18.942], [5.576, 2.408, 20.974], [3.187, 7.657, 22.982], [4.272, 0.765, 19.096], [9.475, 7.634, 19.364], [0.326, 2.405, 20.969], [9.581, 2.405, 22.557], [3.185, 4.157, 22.985], [3.965, 2.487, 17.229], [5.627, 4.156, 22.93], [9.584, 9.406, 22.56], [6.277, 7.676, 19.203], [9.58, 5.905, 22.557], [0.379, 0.658, 22.929], [8.0, 4.005, 17.231], [1.744, 4.157, 21.456], [2.857, 9.408, 21.17], [2.786, 0.515, 17.729], [5.58, 5.906, 20.973], [9.741, 7.952, 15.034], [2.776, 5.024, 12.875], [1.452, 4.004, 19.271], [8.438, 0.658, 22.984], [4.331, 9.407, 22.559], [6.994, 0.657, 21.459], [9.443, 4.223, 18.703], [10.481, 9.314, 18.906], [6.384, 9.379, 15.099], [6.832, 0.706, 19.251], [2.854, 2.408, 21.171], [2.858, 5.906, 21.17], [5.385, 2.477, 18.822], [5.627, 0.658, 22.931], [1.744, 0.656, 21.455], [2.526, 7.679, 17.472], [4.761, 8.271, 14.734], [8.106, 9.407, 21.176], [1.746, 7.657, 21.456], [8.156, 0.093, 15.335], [8.437, 7.654, 22.984], [0.378, 7.658, 22.928], [6.993, 4.157, 21.456], [6.514, 5.392, 17.088], [8.083, 0.631, 17.285], [0.06, 2.334, 18.795], [9.321, 6.342, 16.98], [3.428, 0.399, 15.74], [1.795, 4.218, 15.7], [0.802, 0.104, 14.793], [3.157, 2.45, 13.797], [2.564, 9.414, 14.377], [0.569, 5.819, 11.821], [0.548, 6.016, 15.4], [4.9, 1.984, 15.303], [1.121, 2.216, 14.921], [6.177, 10.166, 16.967], [1.382, 5.914, 17.514], [4.721, 4.23, 14.696], [7.235, 7.673, 15.834], [3.273, 9.783, 11.21], [3.99, 6.176, 11.394], [9.636, 9.745, 13.712], [5.451, 6.227, 15.349], [5.797, 0.487, 13.69], [1.553, 7.657, 19.323]]}, "structure_after_r2SCAN": {"cell_angstrom": [10.5, 10.5, 28.0], "elements": "Si O Si O O Si Si O Si O O O O Si O Si O O O O Si O Si O O Si Si Si O O O O Si O O Si O O O Si O O O Si O Si O O O O O O O Si Si O O O O O O O Si Si Si O Si O O Si O O O Hf O O O Hf Hf O Hf O O O O O O O O O O Hf O O O Hf O O O Hf O O O O O Hf O O O Hf O Hf O Hf Hf O Hf O O O O O Hf Hf O Hf Hf O O O Hf O Hf Hf O O Hf O O O Hf O Hf Hf O O O O O Y Y Y Y Y O O O O O Y Y Y O O", "tags": "00001100011011111111101000011110101011010100110101001100111000000000110012211121221212212221111111212211222122122122121112221111221221122122211111111111111111111111", "positions_angstrom": [[4.75, 7.036, 8.362], [2.42, 5.132, 5.616], [0.911, 1.338, 5.881], [9.968, 1.146, 5.112], [8.259, 9.047, 9.968], [7.293, 5.582, 9.078], [4.015, 5.354, 5.994], [6.361, 6.863, 8.572], [9.177, 10.267, 5.545], [10.041, 7.34, 9.12], [4.312, 7.965, 9.706], [8.077, 5.046, 7.715], [9.968, 4.557, 13.05], [4.442, 9.657, 10.049], [6.521, 4.459, 10.013], [8.488, 7.171, 15.949], [0.818, 4.626, 10.02], [7.122, 8.564, 12.855], [4.558, 0.427, 9.032], [1.473, 8.973, 9.552], [2.055, 4.935, 9.034], [4.184, 5.686, 7.603], [1.827, 9.076, 11.144], [8.884, 2.545, 7.827], [4.571, 6.675, 5.206], [6.017, 2.934, 5.969], [1.333, 4.062, 6.21], [8.2, 0.159, 10.178], [9.813, 7.611, 11.717], [5.856, 5.472, 12.483], [2.176, 7.585, 11.826], [9.097, 10.41, 7.185], [8.874, 3.346, 13.368], [2.568, 8.235, 5.225], [5.792, 9.658, 10.894], [8.727, 3.839, 6.854], [0.918, 9.779, 12.227], [7.077, 1.062, 9.421], [7.56, 3.459, 5.764], [3.755, 3.419, 12.924], [10.188, 4.301, 6.216], [7.912, 0.309, 11.793], [1.618, 2.688, 5.375], [0.97, 7.788, 8.578], [1.911, 6.503, 8.519], [9.023, 7.654, 10.321], [4.386, 8.223, 7.302], [8.379, 3.735, 14.894], [6.209, 0.022, 7.221], [9.61, 0.76, 9.638], [0.701, 8.116, 7.043], [10.209, 9.089, 5.025], [7.622, 3.442, 12.298], [6.57, 9.954, 12.252], [6.171, 10.5, 5.591], [0.667, 1.459, 7.481], [8.145, 6.3, 10.248], [4.955, 3.185, 11.777], [3.398, 5.135, 9.949], [5.818, 1.536, 5.13], [7.659, 10.104, 5.015], [1.819, 3.884, 7.731], [4.148, 8.184, 5.679], [5.887, 1.155, 8.331], [1.2, 8.951, 5.739], [4.926, 4.071, 5.576], [9.696, 1.158, 8.071], [5.078, 9.391, 5.09], [9.678, 1.964, 13.383], [6.301, 4.136, 11.644], [1.77, 10.483, 5.751], [5.759, 2.565, 7.54], [3.802, 5.587, 16.907], [4.048, 1.704, 22.116], [0.047, 8.708, 20.528], [3.938, 3.527, 18.549], [6.512, 3.401, 18.816], [5.235, 8.877, 18.405], [6.713, 6.954, 21.014], [1.107, 8.725, 16.974], [4.05, 5.202, 22.115], [2.904, -0.046, 22.538], [1.178, -0.031, 18.907], [5.346, 6.952, 22.486], [8.625, 8.454, 16.964], [0.049, 5.206, 20.528], [5.298, 8.706, 20.53], [1.176, 1.517, 16.869], [0.094, 3.454, 22.483], [7.823, 1.704, 20.725], [7.826, 5.204, 20.723], [2.298, 3.387, 17.178], [6.359, 1.749, 16.652], [9.165, -0.094, 18.503], [1.756, 6.79, 15.087], [5.268, 5.074, 18.323], [8.938, 1.62, 16.719], [3.586, 8.379, 17.411], [8.154, 3.454, 22.536], [10.093, 5.376, 18.545], [5.295, 1.705, 20.529], [2.906, 6.955, 22.537], [3.963, 0.052, 18.644], [9.171, 7.007, 18.997], [0.044, 1.703, 20.525], [9.299, 1.703, 22.113], [2.903, 3.455, 22.541], [3.67, 1.793, 16.829], [5.345, 3.453, 22.486], [9.302, 8.703, 22.116], [5.953, 6.98, 18.741], [9.298, 5.203, 22.113], [0.097, -0.045, 22.485], [7.767, 3.337, 16.813], [1.462, 3.454, 21.012], [2.576, 8.705, 20.726], [2.477, -0.163, 17.272], [5.298, 5.204, 20.528], [9.46, 7.307, 14.66], [2.894, 4.791, 12.652], [1.186, 3.266, 18.857], [8.156, -0.044, 22.54], [4.05, 8.704, 22.115], [6.712, -0.046, 21.015], [9.171, 3.56, 18.282], [10.194, 8.66, 18.476], [6.066, 8.754, 14.661], [6.524, 0.009, 18.797], [2.573, 1.705, 20.727], [2.576, 5.203, 20.726], [5.096, 1.782, 18.383], [5.346, -0.044, 22.487], [1.462, -0.047, 21.011], [2.224, 6.944, 17.059], [4.487, 7.616, 14.048], [7.824, 8.704, 20.732], [1.464, 6.954, 21.012], [7.841, -0.552, 14.957], [8.155, 6.951, 22.54], [0.096, 6.955, 22.484], [6.712, 3.454, 21.012], [6.261, 4.703, 16.612], [7.774, -0.037, 16.91], [-0.217, 1.65, 18.361], [8.995, 5.765, 16.656], [3.107, -0.175, 15.24], [1.538, 3.527, 15.282], [0.452, -0.541, 14.681], [2.994, 2.03, 13.26], [2.144, 8.72, 14.134], [0.675, 5.718, 11.735], [0.134, 5.254, 15.106], [4.64, 1.414, 14.9], [1.044, 1.528, 14.386], [5.851, 9.502, 16.526], [1.072, 5.184, 17.142], [4.645, 3.583, 14.327], [6.93, 7.071, 15.408], [3.248, 9.878, 11.095], [4.072, 6.371, 11.577], [9.385, 9.268, 13.441], [5.193, 5.599, 14.916], [5.619, 0.028, 13.429], [1.252, 6.957, 18.892]]}, "run_times": ["melt and quench of 2 cells with the learned potential PET-MAD, 64 runs (164 atoms): 2,638 to 8,267 s each on 4 vCPUs (AMD EPYC, Intel Xeon).", "r²SCAN relaxation, 128 runs (164 atoms): 107 to 719 s each on 16 vCPUs (AMD EPYC, Intel Xeon).", "HSE06 single point, 4 runs (164 atoms): 399 to 619 s each on 16 vCPUs (AMD EPYC, Intel Xeon)."]}